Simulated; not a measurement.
{"fragment": "CH2N", "formula": "CH2N", "face": "tetragonal WSi₂(112)", "about": "Part of a network of reactions for the thermal atomic layer deposition of WSi2 on itself. The slab was cut from the crystal at rev-vdW-DF2's lattice (a = 3.226, c = 7.858 Å), and is 8.4 Å thick, with its lowest 57% of atoms held and Si outermost. In rev-vdW-DF2 it had the lowest surface energy of 19 endings of 9 low-index faces that aren't polar, each in its smallest cell, at chemical potentials midway between those of the film's equilibria with its two neighbouring solids. In rev-vdW-DF2's tests of this slab with Cl, CO and an adatom, a finer k-mesh than the energies' moved an energy of adsorption by up to 0.005 eV (0.3%), a wider cell (where the site was the same) by 0.04 eV (2.4%), and more held layers by 0.09 eV (5.5%), where the percentages are of those energies' mean size. Its outer atoms shift off their symmetric places, in patterns that lie within 0.02 eV a cell of one another. The film is taken to be this form of the crystal, though it may grow in another, or be amorphous.", "method": "Plane-wave PAW DFT. rev-vdW-DF2 made the structures and vibrations, from starts that learned potentials proposed, and r²SCAN+rVV10, optB88-vdW and RPBE are single points on those structures. optB88-vdW is close kin to rev-vdW-DF2, so their agreement shows little, and RPBE has no dispersion, so it binds large fragments too weakly. A star marks what is adsorbed. Each fragment is alone in its cell on a clean face, where a film that grows is crowded and rough. Energies are electronic, with no zero-point energy unless they say so. The slab is W24Si60, with its lowest 48 atoms held, in a cell of 1.24 nm² by 25 Å, with a dipole correction. Its k-mesh is 2×2 shifted for structures and 3×3 for energies, which are extrapolated from a Gaussian smearing of 0.2 eV. Each energy had a search for lower electronic states. rev-vdW-DF2's also tested for a magnet, and the other methods have spin only where it found one. Free molecules and solids were relaxed in rev-vdW-DF2 too, in cells and meshes of their own, and each method has one cutoff for them and the slab. Atoms count as bonded within 1.22 times the sum of their covalent radii plus 0.1 Å, and hollows of different stacking aren't told apart. Wavenumbers are with the slab held still, so by the reduced mass the stretch of a bond to one of its atoms is too low, by up to about half where that atom is much the lighter.", "search": "The learned potential PET-MAD relaxed 40 starts, which were made by docking it at random sites. It then tried 16 changes to the lowest. Another learned potential relaxed 96 more starts. DFT relaxed 4 of the proposed structures.", "known_errors": ["Against 9 binding energies of H, O and small molecules on Ru, Rh and Ir, derived from measurements, the mean absolute error was 0.33 eV (29% of the mean size) in rev-vdW-DF2, 0.49 (43%) in r²SCAN+rVV10, 0.33 (29%) in optB88-vdW and 0.29 (25%) in RPBE. In rev-vdW-DF2, all of them were too strong. RPBE's error is mostly that of NH₃ and two alkanes, which it binds too weakly or not at all. In rev-vdW-DF2, 7 differences between them of over 0.2 eV (0.61 on average) were 25% off, and 100% had the right sign. So rev-vdW-DF2 missed our pass mark (0.2 eV and 25%, with differences under 50% off and 85% right in sign). Trends between faces are barely tested. No measured case had a halogen, a precursor or a large ligand, or was on Mo or a compound.", "A random 75 early fragments were searched again, about three times as hard and from another seed. In rev-vdW-DF2 that found a state over 0.1 eV lower (3% of a mean formation energy) in 6 of them, by at most 0.8 eV. The larger ones among them had had about 50 to 65 starts on PET-MAD, where later ones have 112."], "first_starts_that_became_something_else_on_PET-MAD": {"HCN* + H*": 2}, "formation_energy_eV": {"reaction": "CH4(g) + NH3(g) → CH2N* + 2.5 H2(g)", "rev-vdW-DF2": 0.85, "r²SCAN+rVV10": 0.99, "optB88-vdW": 0.76, "RPBE": 1.59, "range": "0.83 eV, 79% of their mean size (0.23 eV without RPBE)", "signs": "agree"}, "in_rev-vdW-DF2": {"bonded": "C to 1 Si; N to 2 Si", "bonds_to_the_slab_Å": {"C1–Si(s)": [1.99], "N4–Si(s)": [1.76, 1.81]}, "own_bonds_Å": {"C1–H2": 1.1, "C1–H3": 1.1, "C1–N4": 1.46}, "bader_charge_e": -1.97, "bader_charges_e": {"C1": -0.24, "H2": 0.03, "H3": 0.03, "N4": -1.79}, "work_function_eV": {"clean": 4.63, "with_it": 4.37}, "largest_move_of_a_slab_atom_Å": 0.45, "poses_and_their_eV_above_it_on_the_structures_mesh": [["C to 1 Si; N to 2 Si", 0.0], ["C to 1 Si; N to 2 Si and 1 W", 0.13], ["C to 1 W; N to 2 Si and 1 W", 0.43]], "structure_Å": "C1 0.00 0.00 1.53; H2 0.65 0.86 1.74; H3 -0.19 -0.56 2.46; N4 -1.26 0.39 0.90; Si(s) 0.87 -1.04 0.08; Si(s) -1.92 -0.68 -0.33; Si(s) -1.99 1.82 0.08"}, "run_times": ["a search for a fragment's poses with the learned potential PET-MAD (88 atoms): 362 s on 16 vCPUs (Intel Xeon).", "relaxations with a learned potential, and not DFT (88 atoms): 14 s on one shared H100.", "rev-vdW-DF2 relaxation of a slab, 5 runs (84 to 88 atoms): 26 to 409 s each on 16 vCPUs (AMD EPYC, Intel Xeon).", "rev-vdW-DF2 single point on a slab, with a search for lower electronic states, 3 runs (84 to 88 atoms): 16 to 317 s each on 16 vCPUs (AMD EPYC, Intel Xeon).", "r²SCAN+rVV10 single point on a slab, with a search for lower electronic states, 2 runs (84 to 88 atoms): 82 to 107 s each on 16 vCPUs (AMD EPYC).", "optB88-vdW single point on a slab, with a search for lower electronic states, 2 runs (84 to 88 atoms): 29 to 63 s each on 16 vCPUs (AMD EPYC).", "RPBE single point on a slab, with a search for lower electronic states, 2 runs (84 to 88 atoms): 19 to 50 s each on 16 vCPUs (AMD EPYC, Intel Xeon).", "rev-vdW-DF2 force constants of an adsorbate by finite differences in the DFT code (88 atoms): 1,049 s on 16 vCPUs (Intel Xeon)."]}